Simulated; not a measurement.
{"formula": "NbMnRuRh", "space_group": "F-43m", "property": "relaxed structure and formation energy", "method": {"name": "r²SCAN", "program": "dft", "known_error": "On magnetic metals in our tests, it missed measured formation enthalpies by 0.08 eV per atom and volumes by 2% on average. Its competing phases and elements may have used any of our builds. Put on one zero, their energies agreed within 0.13 meV per atom in nine of ten, but about one magnetic run in fifty ended in another state."}, "notes": ["A learned potential took the relaxation's first steps, and DFT finished it. No distortion of lower symmetry was looked for, except any that an order of spins or orbitals brings, so the crystal may be unstable against one.", "The hull is built from a list of measured and predicted phases of these elements, in the same method. Most of those were relaxed by a learned potential and then loosely by DFT, which in a few left the potential's cell as it was.", "In our tests the cohesive energies of 22 transition metals missed by 0.4 eV per atom on average, and a compound carries its elements' errors in proportion.", "The states at the Fermi level are averaged over about 0.1 eV.", "Our list of phases has no other structure of this formula, so none was compared.", "r²SCAN can give a metal moments that are too large, or that the real one lacks, and can choose the wrong order."], "values": {"formation_energy_eV_per_atom": -0.434, "energy_above_hull_meV_per_atom": 0, "cohesive_energy_eV_per_atom": 5.78, "band_gap_eV": 0.0, "states_at_fermi_level_per_eV_per_atom": 0.2, "unenhanced_sommerfeld_coefficient_mJ_per_K2_per_mol_of_atoms": 0.47, "density_g_per_cm3": 9.78, "volume_Å3_per_atom": 14.94, "magnetic_order": "ferromagnetic", "kind_of_order_is_decided_in_this_method": true, "net_moment_μB_per_formula_unit": 4.91, "dimensions_of_bonding": 3, "is_polar": false, "nearest_neighbours_Å": {"Mn–Ru": 2.69, "Nb–Rh": 2.69, "Nb–Ru": 2.69}, "neighbours": {"Nb": "4 Ru at 2.69 Å, 4 Rh at 2.69 Å and 6 Mn at 3.10 Å", "Mn": "4 Ru at 2.69 Å, 4 Rh at 2.69 Å and 6 Nb at 3.10 Å", "Ru": "4 Nb at 2.69 Å, 4 Mn at 2.69 Å and 6 Rh at 3.10 Å", "Rh": "4 Nb at 2.69 Å, 4 Mn at 2.69 Å and 6 Ru at 3.10 Å"}, "lowest_mixture_of_other_formulas": [{"formula": "Mn2Rh", "space_group": "Cmcm", "share_of_atoms": 0.3, "formation_energy_eV_per_atom": -0.39, "structure_is_from": "Alexandria"}, {"formula": "NbRu", "space_group": "Immm", "share_of_atoms": 0.3, "formation_energy_eV_per_atom": -0.309, "structure_is_by_analogy": true}, {"formula": "NbRh3", "space_group": "P6_3/mmc", "share_of_atoms": 0.2, "formation_energy_eV_per_atom": -0.582, "structure_is_from": "the Materials Project"}, {"formula": "NbMnRu2", "space_group": "Fm-3m", "share_of_atoms": 0.2, "formation_energy_eV_per_atom": -0.312, "structure_is_from": "the Materials Project"}], "energy_above_that_mixture_meV_per_atom": -45}, "structure": {"cell": {"a": 6.206}, "sites": [["Nb", "4a", 0, 0, 0], ["Mn", "4b", 0.5, 0.5, 0.5], ["Ru", "4c", 0.25, 0.25, 0.25], ["Rh", "4d", 0.75, 0.75, 0.75]], "relaxed_in": "r²SCAN", "before_relaxation": {"source": "a calculated one from the Alexandria database", "space_group": "F-43m", "cell": {"a": 6.24}, "sites": [["Nb", "4a", 0, 0, 0], ["Mn", "4b", 0.5, 0.5, 0.5], ["Ru", "4c", 0.25, 0.25, 0.25], ["Rh", "4d", 0.75, 0.75, 0.75]]}}, "notes_on_the_results": {"notes": ["The formation energy is relative to bcc Nb, antiferromagnetic δ-Mn (lower in r²SCAN than its usual form), hcp Ru and fcc Rh.", "Its electrons could fill whole bands, but these overlap the next by at least 1.48 eV."]}, "run_times": {"relaxation_and_ground_state": ["The learned potential PET-OMat, first guess at the structure, which DFT may not use (4 atoms): 11 s on 4 vCPUs (AMD EPYC).", "r²SCAN single point, 6 runs (spin-polarised): from 6 s (4 atoms, 6×6×6 k-mesh) to 22 s (8 atoms, 512 k-points, light settings) on 4 vCPUs (AMD EPYC), summing to 71 s.", "r²SCAN single point, 3 runs (spin-polarised): from 11 s (8 atoms, 864 k-points) to 18 s (16 atoms, 256 k-points, light settings) on 16 vCPUs (AMD EPYC), summing to 42 s.", "r²SCAN relaxation (4 atoms, 9×9×9 k-mesh, spin-polarised, 4 steps): 12 s on 4 vCPUs (AMD EPYC).", "r²SCAN relaxation, 2 runs (spin-polarised): 9 s (8 atoms, 392 k-points, 5 steps) and 14 s (4 atoms, 15×15×15 k-mesh, 4 steps) on 16 vCPUs (AMD EPYC).", "r²SCAN single point with band energies (4 atoms, 15×15×15 k-mesh, bands at 132 k-points, spin-polarised): 24 s on 4 vCPUs (AMD EPYC).", "Together these used 25 vCPU-minutes."]}}